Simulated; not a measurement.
{"formula": "C16H16CuO4", "space_group": "P-1", "property": "band gap", "method": {"name": "HSE06, without phonons or spin–orbit coupling", "program": "dft", "known_error": "In our tests on nine magnetic oxides of copper, HSE06's gap was always wider than the measured one, by 1.4 eV on average."}, "notes": ["Excitations within a partly filled d shell can absorb light far below this gap.", "Coordinates of k are in the reciprocal axes of the conventional cell.", "The remaining notes are on the crystal's structure and ground state.", "r²SCAN binds monovalent Cu in oxides too weakly against divalent Cu and the metal, by about 0.1 eV for each Cu atom in our test against measurement. So it makes Cu₂O unstable against CuO and Cu, though the real one is stable.", "r²SCAN+rVV10 can choose the wrong magnetic order, or give one to a crystal that really has none."], "caution": "The crystal's structure or ground state is in some doubt; see the notes after the results.", "structure": {"cell": {"a": 7.419, "b": 8.973, "c": 10.686, "alpha": 90.98, "beta": 93.03, "gamma": 107.23}, "sites": [["Cu", "2i", 0.0132, 0.3299, 0.3474], ["H", "2i", 0.1655, 0.7877, 0.0733], ["H", "2i", 0.2254, 0.8759, 0.2731], ["H", "2i", 0.144, 0.036, 0.308], ["H", "2i", 0.1734, 0.3069, 0.0408], ["H", "2i", 0.2167, 0.6224, 0.0107], ["H", "2i", 0.2813, 0.9731, 0.6972], ["H", "2i", 0.2891, 0.0824, 0.0901], ["H", "2i", 0.3262, 0.997, 0.4065], ["H", "2i", 0.3534, 0.7235, 0.1424], ["H", "2i", 0.3488, 0.9169, 0.9162], ["H", "2i", 0.4413, 0.5768, 0.4207], ["H", "2i", 0.4474, 0.7368, 0.5194], ["H", "2i", 0.4831, 0.4438, 0.792], ["H", "2i", 0.4533, 0.3588, 0.2529], ["H", "2i", 0.4874, 0.5909, 0.9027], ["H", "2i", 0.5124, 0.2356, 0.6429], ["C", "2i", 0.0518, 0.8421, 0.4296], ["C", "2i", 0.0757, 0.5765, 0.1783], ["C", "2i", 0.107, 0.4113, 0.8084], ["C", "2i", 0.1419, 0.2033, 0.6106], ["C", "2i", 0.1615, 0.2688, 0.8411], ["C", "2i", 0.1954, 0.9451, 0.3498], ["C", "2i", 0.1905, 0.1723, 0.743], ["C", "2i", 0.196, 0.2332, 0.9652], ["C", "2i", 0.2108, 0.6867, 0.0977], ["C", "2i", 0.2517, 0.5434, 0.7723], ["C", "2i", 0.2584, 0.0468, 0.7725], ["C", "2i", 0.2619, 0.107, 0.993], ["C", "2i", 0.2817, 0.2738, 0.528], ["C", "2i", 0.2953, 0.0147, 0.8963], ["C", "2i", 0.4542, 0.5548, 0.8036], ["C", "2i", 0.4877, 0.2986, 0.5609], ["O", "2i", 0.1203, 0.8058, 0.5322], ["O", "2i", 0.1374, 0.4686, 0.2236], ["O", "2i", 0.2249, 0.6641, 0.7236], ["O", "2i", 0.2483, 0.3201, 0.4189]], "relaxed_in": "r²SCAN+rVV10", "starting_structure": "a measured one from the Crystallography Open Database"}, "values": {"band_gap_eV": 3.44, "gap_type": "direct", "valence_top_at": "zone-boundary point k = (0.5, 0, 0)", "conduction_bottom_at": "zone-boundary point k = (0.5, 0, 0)", "least_direct_gap_eV": 3.44, "sizes_of_the_largest_moments_within_atomic_spheres_μB": {"Cu": 0.71}}, "ground_state": {"method": "r²SCAN+rVV10", "program": "dft", "energy_above_hull_meV_per_atom": 194, "band_gap_eV": 1.63, "magnetic_order": "ferromagnetic", "kind_of_order_is_decided_in_this_method": false}, "notes_on_the_results": {"notes": ["Both edges belong to the minority spin.", "The remaining notes are on the crystal's structure and ground state.", "Its volume ends 5% smaller than in the measured structure from which it began. The calculation leaves out thermal and zero-point expansion.", "The magnetic order is undecided, since the lowest states are too close to rank with confidence."]}, "run_times": {"this_property": ["HSE06 single point with band energies (74 atoms, 12 k-points, bands at 7 k-points, spin-polarised): 88 s on 32 vCPUs (Intel Xeon)."]}}